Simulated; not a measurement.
{"pair": "Ti–Ge", "atomic_numbers": [22, 32], "series": ["Short-range repulsion between Ti and another atom", "Short-range repulsion between Ge and another atom"], "about": "The energy of two neutral atoms as they're pushed together, over that of the separate atoms in the same method. It sets how an ion scatters and slows in plasma etching, sputtering and implantation. Each value is that of the lowest electronic state found with the nuclei at rest. A real collision can be too fast to stay in that state, and can eject electrons, and in a solid the neighbours change the last few eV.", "method": "All-electron calculations in PySCF, spin-unrestricted, with scalar relativity (spin-free X2C), Gaussian nuclei, density fitting and no spin–orbit coupling. The basis is Dyall's uncontracted all-electron triple-zeta one, to which we added even-tempered diffuse functions, and d and f functions in its gaps. It has no counterpoise correction. Of the functionals, r²SCAN is the main one, and only ωB97M-V has a term for dispersion.", "search": "At each distance r²SCAN searched the spins and the numbers of filled σ, π, δ and φ orbitals, in the like double-zeta basis, with real orbitals and the symmetry C2v. It moved one electron at a time, tried the neighbouring distances' configurations and orbitals, and tried opposite spins on the two atoms. The other methods ranked up to twelve of its configurations within 2 eV of its lowest, in that basis. Its own lowest few and each of theirs were then run in the triple-zeta basis, where each method gives its lowest. They all start from r²SCAN's orbitals, so they can miss a state that it puts higher or lacks, as where Hartree–Fock would part the two spins further, or slide into another of the same symmetry. No solution's stability was tested, so one may be a saddle point, and too high. For each free atom, up to eight within 2 eV were run in every method. A d-block atom was also run from every high-spin filling of its s and d orbitals, and of their hybrids. Under about 100 eV, Hartree–Fock then made a like search of its own for the pair, and gives the lower of its two results. MP2 and CCSD(T) weren't run on that search's states.", "correlated_methods": "CCSD(T) is unrestricted MP2 in the triple-zeta basis, plus the difference between CCSD(T) and MP2 in the double-zeta one, without its highest empty orbitals. For the pair it's the lowest over the configurations that are lowest in r²SCAN, ωB97M-V or MP2. A run with an amplitude over 0.6 has broken down, and isn't counted, for the pair or for an atom. CCSD(T) also needs the same Hartree–Fock determinant in both bases. So under 100 eV it isn't given where a jump in the difference between their MP2 correlation energies suggests otherwise, as at about 0.2% of points. MP2 and CCSD(T) correlate the outer 34 of the 54 electrons, and are given only at distances where a gap still lies between those and the rest. In MP2 tests of four heavy pairs that freeze shallow shells, that raised the repulsion by up to 4% at 20 to 110 eV, and by up to 16% at a few eV.", "formulas": "ZBL, Kr–C and Molière aren't calculations of this pair. They're the general screened Coulomb formulas that simulators of sputtering and implantation use, with the last two on Firsov's screening length, as in SDTrimSP's manual (Mutzke et al., report IPP 2019-02).", "numerical_checks": "A sample of 89 pairs was searched again, about twice as widely. Atoms with open d shells are the hardest to search, and there is one such atom in 39 of those pairs, and two in 14. Of the sample's 1845 distances, the second search was over 0.05 eV lower at 5 (at worst by 0.08 eV, for Mg–La at 2.2 Å, or 4% of its energy of 2.11 eV), and the first at 4 (at worst by 0.12 eV, for Br–Zr at 2 Å, or 7.1% of its energy of -1.67 eV). At 24 test geometries of 12 pairs, a much finer grid, exact integrals on the same density, and dropping fewer nearly dependent functions each moved r²SCAN's repulsion by at most 0.004 eV, and at most 0.7%.", "lab_check": "This sort of pair hasn't been checked against measurements, which we have only for pairs of noble gases. Pairs of noble gases missed our check against 26 curves of 14 pairs, which were fitted to the scattering of fast beams between 1954 and 1974, and mostly come from one review (Leonas, Sov. Phys. Usp. 15, 266 (1973)). At the middles of those curves, from 0.4 to 78 eV, r²SCAN's closest approach is off by a mean 5.4% (the mark was 5%, the signed mean is +3.7% and the worst 13%), CCSD(T)'s by 5.4% and the ZBL formula's by 9.7%. In its changes between pairs, of a mean 0.61 Å, r²SCAN is off by 21% (the mark was a third), with the right sign in 219 of the 222 over 0.1 Å.", "doubts": ["CCSD(T) puts the free Ti atom's configuration that is lowest in r²SCAN 0.9 eV over another. So the two methods' curves end in unlike atoms, and r²SCAN's last few eV are less sure, as are the formulas' errors against them.", "Some of these results are doubtful; see the notes after them."], "free_atoms_in_r²SCAN": {"Ti": {"spin": 4, "highest_filled_level_eV": -2.77, "spin_in_other_methods": {"PBE0": 2, "ωB97M-V": 2, "Hartree–Fock": 2, "MP2": 2, "CCSD(T)": 2}}, "Ge": {"spin": 2, "highest_filled_level_eV": -4.69}}, "energies_eV": [{"distance_Å": 0.25, "r²SCAN": 7669.7, "LDA": 7651.1, "PBE0": 7666.1, "ωB97M-V": 7670.6, "Hartree–Fock": 7678.1, "MP2": 7673.5, "CCSD(T)": 7674.1, "ZBL": 7713.3, "Kr–C": 7760.5, "Molière": 7702.4}, {"distance_Å": 0.3, "r²SCAN": 4973.4, "LDA": 4957.9, "PBE0": 4970.9, "ωB97M-V": 4974.4, "Hartree–Fock": 4981.7, "MP2": 4975.7, "CCSD(T)": 4976.9, "ZBL": 5031.6, "Kr–C": 5113.6, "Molière": 5233.9}, {"distance_Å": 0.35, "r²SCAN": 3412.8, "LDA": 3399.3, "PBE0": 3410.6, "ωB97M-V": 3413.8, "Hartree–Fock": 3420.7, "MP2": 3414.9, "CCSD(T)": 3415.9, "ZBL": 3423.7, "Kr–C": 3507.3, "Molière": 3723.1}, {"distance_Å": 0.4, "r²SCAN": 2439.3, "LDA": 2427.4, "PBE0": 2437.8, "ωB97M-V": 2440.5, "Hartree–Fock": 2448.6, "MP2": 2442.2, "CCSD(T)": 2443.2, "ZBL": 2407.8, "Kr–C": 2479.8, "Molière": 2736.1}, {"distance_Å": 0.45, "r²SCAN": 1712.3, "LDA": 1703.5, "PBE0": 1710.9, "ωB97M-V": 1713.3, "Hartree–Fock": 1717.2, "MP2": 1713.5, "CCSD(T)": 1714.0, "ZBL": 1738.9, "Kr–C": 1796.5, "Molière": 2059.0}, {"distance_Å": 0.5, "r²SCAN": 1214.8, "LDA": 1207.7, "PBE0": 1214.0, "ωB97M-V": 1216.0, "Hartree–Fock": 1219.2, "MP2": 1215.6, "CCSD(T)": 1216.2, "ZBL": 1283.6, "Kr–C": 1327.8, "Molière": 1577.0}, {"distance_Å": 0.6, "r²SCAN": 658.6, "LDA": 653.1, "PBE0": 658.3, "ωB97M-V": 659.8, "Hartree–Fock": 662.6, "MP2": 658.7, "CCSD(T)": 659.7, "ZBL": 736.3, "Kr–C": 761.6, "Molière": 960.3}, {"distance_Å": 0.7, "r²SCAN": 391.5, "LDA": 387.0, "PBE0": 391.5, "ωB97M-V": 392.6, "Hartree–Fock": 396.2, "MP2": 391.5, "CCSD(T)": 392.7, "ZBL": 445.0, "Kr–C": 459.6, "Molière": 604.9}, {"distance_Å": 0.8, "r²SCAN": 247.1, "LDA": 243.4, "PBE0": 247.3, "ωB97M-V": 248.3, "Hartree–Fock": 252.9, "MP2": 247.6, "CCSD(T)": 248.8, "ZBL": 279.5, "Kr–C": 288.4, "Molière": 389.9}, {"distance_Å": 0.9, "r²SCAN": 158.5, "LDA": 155.0, "PBE0": 158.9, "ωB97M-V": 159.8, "Hartree–Fock": 165.5, "MP2": 158.7, "CCSD(T)": 160.4, "ZBL": 180.8, "Kr–C": 186.4, "Molière": 255.5}, {"distance_Å": 1.0, "r²SCAN": 101.1, "LDA": 97.9, "PBE0": 101.6, "ωB97M-V": 102.4, "Hartree–Fock": 108.1, "MP2": 101.6, "CCSD(T)": 102.9, "ZBL": 119.9, "Kr–C": 123.2, "Molière": 169.6}, {"distance_Å": 1.1, "r²SCAN": 64.43, "LDA": 61.49, "PBE0": 64.85, "ωB97M-V": 65.49, "Hartree–Fock": 70.86, "MP2": 64.77, "CCSD(T)": 65.95, "ZBL": 81.14, "Kr–C": 82.94, "Molière": 113.8}, {"distance_Å": 1.2, "r²SCAN": 41.01, "LDA": 38.5, "PBE0": 41.56, "ωB97M-V": 42.15, "Hartree–Fock": 46.61, "MP2": 41.77, "CCSD(T)": 42.44, "ZBL": 55.91, "Kr–C": 56.6, "Molière": 76.95}, {"distance_Å": 1.3, "r²SCAN": 25.85, "LDA": 23.67, "PBE0": 26.4, "ωB97M-V": 26.95, "Hartree–Fock": 31.1, "MP2": 26.61, "CCSD(T)": 27.17, "ZBL": 39.15, "Kr–C": 39.05, "Molière": 52.41}, {"distance_Å": 1.4, "r²SCAN": 16.22, "LDA": 14.21, "PBE0": 16.75, "ωB97M-V": 17.27, "Hartree–Fock": 21.17, "MP2": 17.22, "CCSD(T)": 17.44, "ZBL": 27.83, "Kr–C": 27.18, "Molière": 35.9}, {"distance_Å": 1.5, "r²SCAN": 10.03, "LDA": 8.022, "PBE0": 10.37, "ωB97M-V": 10.87, "Hartree–Fock": 14.56, "MP2": 10.69, "CCSD(T)": 10.89, "ZBL": 20.05, "Kr–C": 19.05, "Molière": 24.72}, {"distance_Å": 1.6, "r²SCAN": 5.668, "LDA": 3.759, "PBE0": 5.923, "ωB97M-V": 6.449, "Hartree–Fock": 9.984, "MP2": 6.33, "CCSD(T)": 6.349, "ZBL": 14.62, "Kr–C": 13.43, "Molière": 17.1}, {"distance_Å": 1.8, "r²SCAN": 0.89, "LDA": -0.874, "PBE0": 1.138, "ωB97M-V": 1.717, "Hartree–Fock": 4.785, "MP2": 1.865, "CCSD(T)": 1.493, "ZBL": 8.051, "Kr–C": 6.77, "Molière": 8.275}, {"distance_Å": 2.0, "r²SCAN": -0.975, "LDA": -2.644, "PBE0": -0.684, "ωB97M-V": -0.079, "Hartree–Fock": 2.005, "MP2": -1.863, "CCSD(T)": -0.646, "ZBL": 4.608, "Kr–C": 3.462, "Molière": 4.054}, {"distance_Å": 2.2, "r²SCAN": -1.871, "LDA": -3.206, "PBE0": -1.692, "ωB97M-V": -1.162, "Hartree–Fock": 0.157, "MP2": -1.176, "CCSD(T)": -1.235, "ZBL": 2.722, "Kr–C": 1.79, "Molière": 2.006}], "closest_approach": {"about": "The turning point of a head-on collision with that energy in the centre-of-mass frame, by interpolating each method's energies.", "values": [{"energy_eV": 1, "distance_Å": {"r²SCAN": 1.792, "LDA": 1.696, "PBE0": 1.81, "ωB97M-V": 1.863, "Hartree–Fock": 2.076, "MP2": 1.833, "CCSD(T)": 1.832, "ZBL": 2.609, "Kr–C": 2.379, "Molière": 2.4}, "formulas'_errors_in_%_of_r²SCAN's_distance": {"ZBL": 45.6, "Kr–C": 32.7, "Molière": 33.9}, "of_the_methods_but_Hartree–Fock": {"spread_in_%_of_r²SCAN's_distance": 9.3, "against_ZBL": "all stop the atoms closer together"}}, {"energy_eV": 3, "distance_Å": {"r²SCAN": 1.689, "LDA": 1.623, "PBE0": 1.699, "ωB97M-V": 1.724, "Hartree–Fock": 1.922, "MP2": 1.744, "CCSD(T)": 1.718, "ZBL": 2.162, "Kr–C": 2.043, "Molière": 2.085}, "formulas'_errors_in_%_of_r²SCAN's_distance": {"ZBL": 28.0, "Kr–C": 21.0, "Molière": 23.5}, "of_the_methods_but_Hartree–Fock": {"spread_in_%_of_r²SCAN's_distance": 7.2, "against_ZBL": "all stop the atoms closer together"}}, {"energy_eV": 10, "distance_Å": {"r²SCAN": 1.501, "LDA": 1.464, "PBE0": 1.507, "ωB97M-V": 1.517, "Hartree–Fock": 1.6, "MP2": 1.513, "CCSD(T)": 1.517, "ZBL": 1.726, "Kr–C": 1.686, "Molière": 1.747}, "formulas'_errors_in_%_of_r²SCAN's_distance": {"ZBL": 15.0, "Kr–C": 12.3, "Molière": 16.5}, "of_the_methods_but_Hartree–Fock": {"spread_in_%_of_r²SCAN's_distance": 3.5, "against_ZBL": "all stop the atoms closer together"}}, {"energy_eV": 30, "distance_Å": {"r²SCAN": 1.268, "LDA": 1.252, "PBE0": 1.272, "ωB97M-V": 1.276, "Hartree–Fock": 1.309, "MP2": 1.273, "CCSD(T)": 1.278, "ZBL": 1.378, "Kr–C": 1.373, "Molière": 1.448}, "formulas'_errors_in_%_of_r²SCAN's_distance": {"ZBL": 8.7, "Kr–C": 8.3, "Molière": 14.2}, "of_the_methods_but_Hartree–Fock": {"spread_in_%_of_r²SCAN's_distance": 2.0, "against_ZBL": "all stop the atoms closer together"}}, {"energy_eV": 100, "distance_Å": {"r²SCAN": 1.003, "LDA": 0.995, "PBE0": 1.004, "ωB97M-V": 1.005, "Hartree–Fock": 1.018, "MP2": 1.004, "CCSD(T)": 1.006, "ZBL": 1.046, "Kr–C": 1.052, "Molière": 1.133}, "formulas'_errors_in_%_of_r²SCAN's_distance": {"ZBL": 4.3, "Kr–C": 5.0, "Molière": 13.0}, "of_the_methods_but_Hartree–Fock": {"spread_in_%_of_r²SCAN's_distance": 1.1, "against_ZBL": "all stop the atoms closer together"}}, {"energy_eV": 300, "distance_Å": {"r²SCAN": 0.757, "LDA": 0.754, "PBE0": 0.757, "ωB97M-V": 0.758, "Hartree–Fock": 0.761, "MP2": 0.757, "CCSD(T)": 0.758, "ZBL": 0.784, "Kr–C": 0.791, "Molière": 0.862}, "formulas'_errors_in_%_of_r²SCAN's_distance": {"ZBL": 3.6, "Kr–C": 4.5, "Molière": 13.8}, "of_the_methods_but_Hartree–Fock": {"spread_in_%_of_r²SCAN's_distance": 0.5, "against_ZBL": "all stop the atoms closer together"}}, {"energy_eV": 1000, "distance_Å": {"r²SCAN": 0.53, "LDA": 0.529, "PBE0": 0.53, "ωB97M-V": 0.53, "Hartree–Fock": 0.531, "MP2": 0.53, "CCSD(T)": 0.53, "ZBL": 0.544, "Kr–C": 0.55, "Molière": 0.592}, "formulas'_errors_in_%_of_r²SCAN's_distance": {"ZBL": 2.5, "Kr–C": 3.7, "Molière": 11.6}, "of_the_methods_but_Hartree–Fock": {"spread_in_%_of_r²SCAN's_distance": 0.2, "against_ZBL": "all stop the atoms closer together"}}, {"energy_eV": 3000, "distance_Å": {"r²SCAN": 0.3689, "LDA": 0.3683, "PBE0": 0.3688, "ωB97M-V": 0.369, "Hartree–Fock": 0.3694, "MP2": 0.3691, "CCSD(T)": 0.3691, "ZBL": 0.3683, "Kr–C": 0.3721, "Molière": 0.3846}, "formulas'_errors_in_%_of_r²SCAN's_distance": {"ZBL": -0.2, "Kr–C": 0.8, "Molière": 4.2}, "of_the_methods_but_Hartree–Fock": {"spread_in_%_of_r²SCAN's_distance": 0.2, "against_ZBL": "all stop the atoms farther apart"}}]}, "momentum_transfer_cross_section": {"about": "The classical scattering integral of 1 − cos θ over the impact area, at that energy in the centre-of-mass frame, by our own quadrature. A calculated curve counts only where it's positive, so the pair's attraction is left out. The nuclear stopping is the energy that the moving atom loses to one at rest, integrated over the impact area, and so is that area times half its loss in a head-on collision. It's for the elements' mean masses, and leaves out electronic stopping.", "values": [{"energy_eV": 100, "area_Å²": {"r²SCAN": 3.7, "LDA": 3.64, "PBE0": 3.71, "ωB97M-V": 3.72, "Hartree–Fock": 3.82, "MP2": 3.7, "CCSD(T)": 3.73, "ZBL": 4.07, "Kr–C": 4.11, "Molière": 4.7}, "formulas'_errors_in_%_of_r²SCAN's_area": {"ZBL": 10.2, "Kr–C": 11.3, "Molière": 27.2}, "nuclear_stopping": {"Ti on Ge": {"energy_in_the_laboratory_eV": 166, "eV_Å²": {"r²SCAN": 294.0, "ZBL": 324.0}}, "Ge on Ti": {"energy_in_the_laboratory_eV": 252, "eV_Å²": {"r²SCAN": 446.0, "ZBL": 491.0}}}}, {"energy_eV": 300, "area_Å²": {"r²SCAN": 2.22, "LDA": 2.2, "PBE0": 2.22, "ωB97M-V": 2.23, "Hartree–Fock": 2.26, "MP2": 2.22, "CCSD(T)": 2.23, "ZBL": 2.36, "Kr–C": 2.41, "Molière": 2.84}, "formulas'_errors_in_%_of_r²SCAN's_area": {"ZBL": 6.3, "Kr–C": 8.2, "Molière": 27.6}, "nuclear_stopping": {"Ti on Ge": {"energy_in_the_laboratory_eV": 498, "eV_Å²": {"r²SCAN": 530.0, "ZBL": 563.0}}, "Ge on Ti": {"energy_in_the_laboratory_eV": 755, "eV_Å²": {"r²SCAN": 804.0, "ZBL": 855.0}}}}, {"energy_eV": 1000, "area_Å²": {"r²SCAN": 1.11, "LDA": 1.11, "PBE0": 1.11, "ωB97M-V": 1.12, "Hartree–Fock": 1.12, "MP2": 1.11, "CCSD(T)": 1.12, "ZBL": 1.19, "Kr–C": 1.21, "Molière": 1.43}, "formulas'_errors_in_%_of_r²SCAN's_area": {"ZBL": 6.5, "Kr–C": 8.8, "Molière": 28.3}, "nuclear_stopping": {"Ti on Ge": {"energy_in_the_laboratory_eV": 1659, "eV_Å²": {"r²SCAN": 885.0, "ZBL": 943.0}}, "Ge on Ti": {"energy_in_the_laboratory_eV": 2517, "eV_Å²": {"r²SCAN": 1340.0, "ZBL": 1430.0}}}}, {"energy_eV": 3000, "area_Å²": {"r²SCAN": 0.566, "LDA": 0.564, "PBE0": 0.566, "ωB97M-V": 0.566, "Hartree–Fock": 0.567, "MP2": 0.566, "CCSD(T)": 0.566, "ZBL": 0.573, "Kr–C": 0.586, "Molière": 0.655}, "formulas'_errors_in_%_of_r²SCAN's_area": {"ZBL": 1.1, "Kr–C": 3.5, "Molière": 15.7}, "nuclear_stopping": {"Ti on Ge": {"energy_in_the_laboratory_eV": 4977, "eV_Å²": {"r²SCAN": 1350.0, "ZBL": 1360.0}}, "Ge on Ti": {"energy_in_the_laboratory_eV": 7552, "eV_Å²": {"r²SCAN": 2050.0, "ZBL": 2070.0}}}}]}, "electronic_states": {"about": "In r²SCAN. The screening is the energy as a share of the bare nuclei's repulsion. The spin is the excess of electrons with one spin over those with the other, or 2S. Where S² is well over S(S + 1), the determinant mixes several spin states, and its spin needn't be the true ground state's. Other methods' spins are given where their lowest configuration's differs. A dipole is positive if the second atom's end is. The next configuration's energy is over the lowest's, and is given only where one that was run lies within 1 eV. It has to differ in its numbers of σ, π, δ or φ electrons, or of doubly filled orbitals.", "values": [{"distance_Å": 0.25, "screening": 0.189, "electrons": "22 σ, 24 π, 8 δ", "spin": 0, "S²": 0.38, "highest_filled_level_eV": -5.67, "dipole_D": -1.09, "next_configuration_eV": 0.66, "starts_tried": 9}, {"distance_Å": 0.3, "screening": 0.147, "electrons": "22 σ, 24 π, 8 δ", "spin": 0, "S²": 0.0, "highest_filled_level_eV": -4.61, "dipole_D": -2.08, "spin_in_other_methods": {"Hartree–Fock": 2}, "next_configuration_eV": 0.69, "starts_tried": 10}, {"distance_Å": 0.35, "screening": 0.118, "electrons": "22 σ, 24 π, 8 δ", "spin": 0, "S²": 0.0, "highest_filled_level_eV": -4.19, "dipole_D": -2.56, "spin_in_other_methods": {"Hartree–Fock": 2}, "starts_tried": 12}, {"distance_Å": 0.4, "screening": 0.0963, "electrons": "22 σ, 24 π, 8 δ", "spin": 0, "S²": 0.0, "highest_filled_level_eV": -4.69, "dipole_D": -3.98, "next_configuration_eV": 0.99, "starts_tried": 14}, {"distance_Å": 0.45, "screening": 0.076, "electrons": "24 σ, 24 π, 6 δ", "spin": 2, "S²": 2.01, "highest_filled_level_eV": -4.89, "dipole_D": -4.14, "next_configuration_eV": 0.66, "starts_tried": 22}, {"distance_Å": 0.5, "screening": 0.0599, "electrons": "24 σ, 23 π, 7 δ", "spin": 2, "S²": 2.01, "highest_filled_level_eV": -4.0, "dipole_D": -3.29, "next_configuration_eV": 0.64, "starts_tried": 22}, {"distance_Å": 0.6, "screening": 0.039, "electrons": "24 σ, 22 π, 8 δ", "spin": 2, "S²": 2.02, "highest_filled_level_eV": -2.85, "dipole_D": -2.14, "next_configuration_eV": 0.02, "starts_tried": 20}, {"distance_Å": 0.7, "screening": 0.027, "electrons": "24 σ, 23 π, 7 δ", "spin": 2, "S²": 2.01, "highest_filled_level_eV": -3.61, "dipole_D": -4.45, "next_configuration_eV": 0.0, "starts_tried": 20}, {"distance_Å": 0.8, "screening": 0.0195, "electrons": "24 σ, 23 π, 7 δ", "spin": 2, "S²": 2.01, "highest_filled_level_eV": -3.71, "dipole_D": -4.64, "next_configuration_eV": 0.56, "starts_tried": 21}, {"distance_Å": 0.9, "screening": 0.0141, "electrons": "24 σ, 24 π, 6 δ", "spin": 2, "S²": 2.02, "highest_filled_level_eV": -4.09, "dipole_D": -5.55, "next_configuration_eV": 0.99, "starts_tried": 22}, {"distance_Å": 1.0, "screening": 0.00998, "electrons": "24 σ, 24 π, 6 δ", "spin": 2, "S²": 2.02, "highest_filled_level_eV": -3.87, "dipole_D": -5.17, "next_configuration_eV": 0.9, "starts_tried": 22}, {"distance_Å": 1.1, "screening": 0.00699, "electrons": "24 σ, 24 π, 6 δ", "spin": 2, "S²": 2.02, "highest_filled_level_eV": -3.05, "dipole_D": -4.85, "spin_in_other_methods": {"MP2": 0}, "next_configuration_eV": 0.56, "starts_tried": 20}, {"distance_Å": 1.2, "screening": 0.00485, "electrons": "25 σ, 24 π, 5 δ", "spin": 2, "S²": 2.01, "highest_filled_level_eV": -3.69, "dipole_D": -1.9, "spin_in_other_methods": {"MP2": 0}, "next_configuration_eV": 0.19, "starts_tried": 35}, {"distance_Å": 1.3, "screening": 0.00332, "electrons": "25 σ, 24 π, 5 δ", "spin": 2, "S²": 2.01, "highest_filled_level_eV": -3.75, "dipole_D": -2.17, "spin_in_other_methods": {"MP2": 0}, "starts_tried": 37}, {"distance_Å": 1.4, "screening": 0.00224, "electrons": "25 σ, 24 π, 5 δ", "spin": 2, "S²": 2.01, "highest_filled_level_eV": -3.75, "dipole_D": -2.49, "next_configuration_eV": 0.71, "starts_tried": 28}, {"distance_Å": 1.5, "screening": 0.00148, "electrons": "25 σ, 24 π, 5 δ", "spin": 2, "S²": 2.02, "highest_filled_level_eV": -3.54, "dipole_D": -2.71, "next_configuration_eV": 0.02, "starts_tried": 35}, {"distance_Å": 1.6, "screening": 0.000895, "electrons": "26 σ, 24 π, 4 δ", "spin": 2, "S²": 2.01, "highest_filled_level_eV": -4.05, "dipole_D": -2.01, "next_configuration_eV": 0.28, "starts_tried": 34}, {"distance_Å": 1.8, "screening": 0.000158, "electrons": "26 σ, 24 π, 4 δ", "spin": 2, "S²": 2.02, "highest_filled_level_eV": -4.2, "dipole_D": -2.9, "spin_in_other_methods": {"Hartree–Fock": 4}, "next_configuration_eV": 0.29, "starts_tried": 39}, {"distance_Å": 2.0, "screening": -0.000192, "electrons": "26 σ, 23 π, 5 δ", "spin": 4, "S²": 6.06, "highest_filled_level_eV": -4.04, "dipole_D": -3.14, "spin_in_other_methods": {"LDA": 0, "PBE0": 2, "ωB97M-V": 0, "Hartree–Fock": 0, "MP2": 0, "CCSD(T)": 0}, "next_configuration_eV": 0.0, "starts_tried": 44}, {"distance_Å": 2.2, "screening": -0.000406, "electrons": "27 σ, 22 π, 5 δ", "spin": 4, "S²": 6.02, "highest_filled_level_eV": -4.11, "dipole_D": -3.09, "spin_in_other_methods": {"LDA": 0, "Hartree–Fock": 0}, "next_configuration_eV": 0.02, "starts_tried": 41}]}, "convergence_with_the_basis": [{"distance_Å": 0.35, "r²SCAN_eV": {"double_zeta": 3457.4, "triple_zeta": 3412.8, "quadruple_zeta": 3409.7}, "triple_over_quadruple_in_%": 0.1}, {"distance_Å": 0.8, "r²SCAN_eV": {"double_zeta": 251.1, "triple_zeta": 247.1, "quadruple_zeta": 246.4}, "triple_over_quadruple_in_%": 0.3}, {"distance_Å": 1.3, "r²SCAN_eV": {"double_zeta": 25.98, "triple_zeta": 25.85, "quadruple_zeta": 25.8}, "triple_over_quadruple_in_%": 0.2}, {"distance_Å": 1.6, "r²SCAN_eV": {"double_zeta": 5.633, "triple_zeta": 5.668, "quadruple_zeta": 5.669}, "triple_over_quadruple_in_%": 0.0}], "against_VASP": {"about": "How close VASP's PAW files can come. These are other runs than those above: r²SCAN without spin and with Fermi smearing of 0.3 eV, for the pair and its atoms, so that both codes treat spin and occupations alike. The values are free energies. VASP had its PBE-made files, a cubic box of 11 Å and the stated cutoff. Its error is against PySCF with all electrons, and includes those of its frozen cores, its overlapping spheres, its cutoff and its box, and that of PySCF's basis. The box's reached 3.5% in tests with Cs, at 3 eV. VASP's error is given as a percentage only where the all-electron repulsion is over 3 eV. A null is a run that didn't converge or finish, as VASP's may not where its spheres overlap far.", "values": [{"distance_Å": 0.9, "all_electrons_eV": 157.8, "VASP_eV": {"Ti and Ge at 400 eV": 50.31, "Ti_pv and Ge_d at 400 eV": 135.0, "Ti_sv_GW and Ge_sv_GW at 900 eV": 224.8}, "error_in_%": {"Ti and Ge at 400 eV": -68.1, "Ti_pv and Ge_d at 400 eV": -14.5, "Ti_sv_GW and Ge_sv_GW at 900 eV": 42.5}}, {"distance_Å": 1.0, "all_electrons_eV": 100.5, "VASP_eV": {"Ti and Ge at 400 eV": 36.71, "Ti_pv and Ge_d at 400 eV": 80.02, "Ti_sv_GW and Ge_sv_GW at 900 eV": 127.7}, "error_in_%": {"Ti and Ge at 400 eV": -63.5, "Ti_pv and Ge_d at 400 eV": -20.4, "Ti_sv_GW and Ge_sv_GW at 900 eV": 27.0}}, {"distance_Å": 1.1, "all_electrons_eV": 63.62, "VASP_eV": {"Ti and Ge at 400 eV": 26.75, "Ti_pv and Ge_d at 400 eV": 48.39, "Ti_sv_GW and Ge_sv_GW at 900 eV": 73.56}, "error_in_%": {"Ti and Ge at 400 eV": -58.0, "Ti_pv and Ge_d at 400 eV": -23.9, "Ti_sv_GW and Ge_sv_GW at 900 eV": 15.6}}, {"distance_Å": 1.2, "all_electrons_eV": 40.1, "VASP_eV": {"Ti and Ge at 400 eV": 19.34, "Ti_pv and Ge_d at 400 eV": 30.16, "Ti_sv_GW and Ge_sv_GW at 900 eV": 43.35}, "error_in_%": {"Ti and Ge at 400 eV": -51.8, "Ti_pv and Ge_d at 400 eV": -24.8, "Ti_sv_GW and Ge_sv_GW at 900 eV": 8.1}}, {"distance_Å": 1.3, "all_electrons_eV": 25.11, "VASP_eV": {"Ti and Ge at 400 eV": 13.8, "Ti_pv and Ge_d at 400 eV": 19.38, "Ti_sv_GW and Ge_sv_GW at 900 eV": 26.06}, "error_in_%": {"Ti and Ge at 400 eV": -45.0, "Ti_pv and Ge_d at 400 eV": -22.8, "Ti_sv_GW and Ge_sv_GW at 900 eV": 3.8}}, {"distance_Å": 1.4, "all_electrons_eV": 15.42, "VASP_eV": {"Ti and Ge at 400 eV": 9.592, "Ti_pv and Ge_d at 400 eV": 12.56, "Ti_sv_GW and Ge_sv_GW at 900 eV": 15.74}, "error_in_%": {"Ti and Ge at 400 eV": -37.8, "Ti_pv and Ge_d at 400 eV": -18.5, "Ti_sv_GW and Ge_sv_GW at 900 eV": 2.1}}, {"distance_Å": 1.5, "all_electrons_eV": 9.017, "VASP_eV": {"Ti and Ge at 400 eV": 6.283, "Ti_pv and Ge_d at 400 eV": 7.874, "Ti_sv_GW and Ge_sv_GW at 900 eV": 9.189}, "error_in_%": {"Ti and Ge at 400 eV": -30.3, "Ti_pv and Ge_d at 400 eV": -12.7, "Ti_sv_GW and Ge_sv_GW at 900 eV": 1.9}}, {"distance_Å": 1.6, "all_electrons_eV": 4.688, "VASP_eV": {"Ti and Ge at 400 eV": 3.574, "Ti_pv and Ge_d at 400 eV": 4.41, "Ti_sv_GW and Ge_sv_GW at 900 eV": 4.81}, "error_in_%": {"Ti and Ge at 400 eV": -23.8, "Ti_pv and Ge_d at 400 eV": -5.9, "Ti_sv_GW and Ge_sv_GW at 900 eV": 2.6}}, {"distance_Å": 1.8, "all_electrons_eV": -0.22, "VASP_eV": {"Ti and Ge at 400 eV": -0.342, "Ti_pv and Ge_d at 400 eV": -0.111, "Ti_sv_GW and Ge_sv_GW at 900 eV": -0.152}}, {"distance_Å": 2.0, "all_electrons_eV": -2.298, "VASP_eV": {"Ti and Ge at 400 eV": -2.325, "Ti_pv and Ge_d at 400 eV": -2.224, "Ti_sv_GW and Ge_sv_GW at 900 eV": -2.263}}, {"distance_Å": 2.2, "all_electrons_eV": -2.998, "VASP_eV": {"Ti and Ge at 400 eV": -3.016, "Ti_pv and Ge_d at 400 eV": -2.95, "Ti_sv_GW and Ge_sv_GW at 900 eV": -2.976}}]}, "notes_on_the_results": {"doubts": ["At 1.3, 1.4 Å a coupled-cluster amplitude is over 0.25, so one determinant describes the pair poorly, and MP2 and CCSD(T) are less sure there."]}, "run_times": ["a free atom's levels in PySCF, in r²SCAN and then Hartree–Fock, to choose its frozen core, 2 runs (1 atoms): 3 to 5 s each on 16 vCPUs (AMD EPYC).", "all-electron runs of a free atom in PySCF: a search of its configurations in r²SCAN, and then LDA, PBE0, ωB97M-V, Hartree–Fock, MP2 and CCSD(T), 2 runs (1 atoms): 30 to 135 s each on 16 vCPUs (AMD EPYC).", "all-electron runs of the pair at each distance in PySCF: a search of its configurations in r²SCAN, and then LDA, PBE0, ωB97M-V, Hartree–Fock, MP2 and CCSD(T) (2 atoms): 7,563 s on 32 vCPUs (AMD EPYC).", "a search of the pair's configurations, in all-electron Hartree–Fock in PySCF (2 atoms): 3,375 s on 16 vCPUs (AMD EPYC).", "all-electron runs of a free atom in PySCF, from each high-spin filling of its s and d orbitals: r²SCAN, LDA, PBE0, ωB97M-V, Hartree–Fock, MP2 and CCSD(T) (1 atoms): 83 s on 16 vCPUs (Intel Xeon).", "all-electron r²SCAN single points without spin in PySCF, of the pair and its atoms (2 atoms): 117 s on 16 vCPUs (AMD EPYC)."]}